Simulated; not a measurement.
{"film": "amorphous In–Ga–Zn oxide (In:Ga:Zn = 4:2:3)", "defect": "one H in an oxygen vacancy", "method": "Plane-wave PAW DFT in VASP 6.6.1, with the potentials In_d, Ga_d_GW, Zn, O and H, at 450 eV, in a periodic amorphous cell of about 72 metal atoms, made self-consistent at the one k-point (¼, ¼, ¼). Each run begins with a rough one in PBEsol, which in a charged cell gives a BRMIX warning, as it starts from neutral atoms. Every run is a single point at a structure that r²SCAN relaxed in our DFT code, in a cell that a learned potential had quenched. A defect's structure is a minimum from a search about one site. It needn't be the lowest there, nor its charge the stable one. The cell has one defect for about 100 O, and a uniform background cancels any charge. Its O are matched to the perfect film's by the least movement, which also names any vacant site, and a distance from the defect is from the nearest of that site and its H. r²SCAN and LAK are meta-GGAs, and HSE06 is a screened hybrid. A quadrupole coupling, as NMR sees it, is C_Q = eQV_zz/h, where V_zz is the largest principal value in size of the electric field gradient at the nucleus, with the atoms at rest and no spin. η is that tensor's asymmetry, from 0 to 1, and near 1 the sign of C_Q means little. Q is 2.85783 for ²H, −25.58 for ¹⁷O, 772 for ¹¹⁵In, 107 for ⁷¹Ga and 122 for ⁶⁷Zn, in mb (Pyykkö, Mol. Phys. 116, 1328, 2018), the last good to 8%. The cores are frozen, so their polarisation is left out. The atoms described are any H, any hydroxyl's O, the nearest metal to any H on metal and, where electrons are trapped, the nearby metal or pair of metals whose spheres gain most s electrons in r²SCAN. Beside an H, those must also match the metals that hold the electrons in our DFT code. If that leaves no O or no metal, the most changed one is added, which is that within 4 Å whose 1s level the defect moves most, up or down. In, Ga and Zn count as bonded to O within 2.65, 2.35 and 2.5 Å, and to H within 2.45, 2.2 and 2.25, and H to O within 1.3.", "film's_making": "The film is modelled by 6 cubic, periodic and stoichiometric cells of 168 atoms, with no surface and no hydrogen of their own. A learned potential cooled each from a melt, at 10 K/ps from 1,900 to 700 K, at no pressure. 2 more of this film's cells were dropped for beginning to crystallise. r²SCAN relaxed the cells to zero pressure, though a cube keeps a shear stress of about 1 GPa, and aged them: it put a vacancy (neutral, and +2) or a proton at each O, or a hydride beside each metal atom, relaxed, undid that and relaxed again, and kept any form that was over 0.04 eV lower with no O–O or metal–metal bond. A wider search can still find lower ones. A sputtered or ALD film isn't made so, and its structure may differ.", "known_errors": "Against PySCF's r²SCAN with all electrons in 11 small molecules, the gradients at In, Ga and Zn were on average 10 to 12% too small with the usual potentials, and 2 to 4% with semicore ones, which free the next s and p shells. With either they were about 4% too small at O, and 3% too large at H. In four cells of amorphous InGaZnO₄, semicore potentials raised In's by 10%, Ga's by 9% and Zn's by 4%. No value here is corrected for that. In five defects' cells with the usual potentials, a cutoff of 600 eV or four k-points moved an element's in r²SCAN by under 1% on average. No larger cell was tried, and no second code has repeated a film.", "lab_check": "Against seven measured couplings of Zn, Ga and O in crystalline oxides and hydroxides, r²SCAN's median miss was 20%, which misses our bar of 15%, LAK's 20% and HSE06's 18%. r²SCAN's were 20 to 26% too small at three Ga, 43% at the one Zn, and up to 17% too large at three O. With semicore potentials, which we tried afterwards, its median miss was 18%. We found none at In or H, or in a film.", "series": "Quadrupole couplings: single H atoms in oxygen vacancies in amorphous In–Ga–Zn oxide (In:Ga:Zn = 4:2:3)", "cell": {"name": "cell 5, site 72", "atoms_with_no_defect": "In32 Ga16 Zn24 O96", "side_Å": 12.91, "film's_density_g/cm³": 6.04}, "charge": "+1", "hydrogen_is": "H on metal", "metals_about_the_vacant_site_in_the_perfect_film": "In3", "atoms_within_4_Å_of_the_defect_or_described_below,_by_their_numbers_in_this_cell,_xyz_in_Å": "the vacant site: -0.42 1.09 0.11; H 167: 0.00 0.00 0.00; In 12: 1.57 0.91 -0.24; In 1: -0.74 -1.53 1.34; O 83: 0.89 2.97 -0.58; O 111: -2.19 -1.05 -0.12; In 11: -1.14 3.47 -0.23; Zn 67: -1.09 -1.76 -1.63; O 138: -2.54 2.28 -1.19; O 124: 0.82 -0.91 2.50; O 122: 2.69 -0.81 0.20; Zn 62: -2.79 0.42 -1.29; O 100: -0.96 1.49 2.99; O 116: 1.35 1.13 -2.48; O 120: 2.19 1.89 1.60; O 130: -1.57 -0.28 -2.80; In 18: 0.72 2.72 2.78; O 142: 0.55 -3.31 0.58; O 115: -0.45 4.10 1.69; O 75: 0.57 -2.57 -2.28; Ga 36: -0.07 0.49 -3.49; In 4: 0.87 3.26 -2.67; In 21: 2.88 -1.10 2.28", "nuclei": [{"nucleus": "²H of atom 167", "is": "an H on metal", "neighbours_(and_how_many_O_each_metal_has)": "In at 1.83 Å (5 O), In at 2.16 Å (5 O); nearest O at 2.43 and 2.79 Å", "C_Q_MHz": {"r²SCAN": 0.053, "LAK": 0.055, "HSE06": 0.054}, "η": {"r²SCAN": 0.17, "LAK": 0.18, "HSE06": 0.16}}, {"nucleus": "¹⁷O of atom 142", "is": "the most changed O within 4 Å", "neighbours_(and_how_many_O_each_metal_has)": "Ga at 1.82 Å (4 O), Zn at 2.06 Å (4 O), Zn at 2.06 Å (4 O), In at 2.33 Å (5 O)", "from_the_defect_Å": 3.4, "in_the_perfect_film": "Ga at 1.78 Å (4 O), Zn at 1.95 Å (4 O), Zn at 1.97 Å (4 O)", "moved_from_there_Å": 0.15, "in_the_perfect_film_in_r²SCAN": {"C_Q_MHz": 3.9, "η": 0.94}, "C_Q_MHz": {"r²SCAN": -2.91, "LAK": -2.82, "HSE06": -3.0}, "η": {"r²SCAN": 0.77, "LAK": 0.73, "HSE06": 0.81}}, {"nucleus": "¹¹⁵In of atom 12", "is": "the nearest metal to an H on metal", "neighbours": "O at 2.11, 2.17, 2.19, 2.26 and 2.35 Å; H at 1.83 Å; nearest metal In at 3.03 Å", "from_the_defect_Å": 1.83, "in_the_perfect_film": "O at 2.10, 2.10, 2.17, 2.21, 2.21 and 2.32 Å; nearest metal In at 2.93 Å", "moved_from_there_Å": 0.16, "in_the_perfect_film_in_r²SCAN": {"C_Q_MHz": -143, "η": 0.27}, "C_Q_MHz": {"r²SCAN": 169, "LAK": 168, "HSE06": 176}, "η": {"r²SCAN": 0.21, "LAK": 0.22, "HSE06": 0.22}}], "other_atoms_within_4_Å": {"columns": "the atom (and its neighbours), its distance from the defect in Å, C_Q in MHz in the perfect film in r²SCAN, the same here in r²SCAN, LAK and HSE06, and η here in r²SCAN", "rows": ["In 1 (5 O and 1 H, was 5 O) 2.16 306 -334 -333 -356 0.44", "O 83 (In4) 2.40 -2.54 2.79 2.63 2.92 0.74", "O 111 (InZn3) 2.43 -2.02 3.38 3.18 3.52 0.87", "In 11 (5 O, was 6 O) 2.51 -168 287 283 305 0.38", "Zn 67 (4 O) 2.64 28.9 29.8 30.3 30.1 0.31", "O 138 (In2Zn, was In2Zn2) 2.75 1.93 3.91 3.59 4.13 0.61", "O 124 (In3) 2.79 4.95 5.63 5.23 5.88 0.72", "O 122 (In2Ga) 2.82 4.75 4.79 4.41 5.03 0.47", "Zn 62 (4 O) 2.83 -18.5 -20.0 -20.3 -20.9 0.79", "O 100 (In3, was In4) 2.96 2.54 -3.16 -2.97 -3.28 0.78", "O 116 (In2GaZn) 3.04 2.49 2.79 2.67 2.87 0.68", "O 120 (In3) 3.12 -3.19 3.29 3.02 3.48 0.96", "O 130 (GaZn3) 3.22 -3.89 -3.70 -3.50 -3.86 0.63", "In 18 (5 O) 3.33 -105 194 193 205 0.64", "O 115 (In2Ga) 3.41 3.78 3.32 3.10 3.52 0.20", "O 75 (In2Zn2) 3.48 1.88 2.15 1.95 2.24 0.61", "Ga 36 (4 O) 3.52 -15.8 15.2 15.3 15.8 0.90", "In 4 (5 O) 3.76 -224 -245 -242 -260 0.28", "In 21 (5 O) 3.83 333 353 350 373 0.28"]}, "run_times": ["r²SCAN ground state, with core levels and field gradients, in VASP, 2 runs (168 atoms): 657 to 746 s each on 16 vCPUs (AMD EPYC).", "LAK ground state, with core levels and field gradients, in VASP (168 atoms): 904 s on 16 vCPUs (AMD EPYC).", "HSE06 ground state, with core levels and field gradients, in VASP (168 atoms): 2,888 s on 16 vCPUs (AMD EPYC)."]}